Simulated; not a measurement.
{"formula": "ZnSbF5", "space_group": "P2_1/c", "property": "spin–orbit splittings at the band edges", "method": {"name": "r²SCAN with spin–orbit coupling", "program": "dft", "known_error": "In our tests on 11 semiconductors with no atom heavier than tellurium, r²SCAN's split-off energies were typically 5% under the measured ones (in Carrier and Wei, arXiv:cond-mat/0403409), while its gaps are usually too narrow, and its spin splittings have had only one test against measurement (Sakano et al., arXiv:1205.3005)."}, "notes": ["The bands, and so the gap, were made self-consistent with spin–orbit coupling, with no atom moved.", "The crystal has an inversion, which with time reversal keeps every level twofold, so no band's spins are split.", "Coordinates of k are in the reciprocal axes of the conventional cell.", "The remaining notes are on the crystal's structure and ground state.", "The gap of a halide in r²SCAN is typically 25 to 35% too narrow, by our tests."], "caution": "The crystal's structure or ground state is in some doubt; see the notes after the results.", "values": {"r²SCAN_gap_without_the_coupling_eV": 4.29, "r²SCAN_gap_with_the_coupling_eV": 4.26, "valence_top_at": "zone-boundary point k = (0.5, 0, 0)", "conduction_bottom_at": "zone-boundary point k = (0.5, 0, 0)", "valence_spin_splitting_meV": 0, "valence_spin_splitting_coefficient_α_eV_Å": 0, "conduction_spin_splitting_meV": 0, "conduction_spin_splitting_coefficient_α_eV_Å": 0}, "structure": {"cell": {"a": 5.619, "b": 9.998, "c": 8.173, "beta": 121.73}, "sites": [["Zn", "4e", 0.0369, 0.0218, 0.3116], ["Sb", "4e", 0.4487, 0.7246, 0.6708], ["F", "4e", 0.1335, 0.6063, 0.039], ["F", "4e", 0.1982, 0.6799, 0.3926], ["F", "4e", 0.2088, 0.5679, 0.6816], ["F", "4e", 0.3111, 0.0825, 0.8497], ["F", "4e", 0.3515, 0.1484, 0.442]], "relaxed_in": "r²SCAN", "starting_structure": "a calculated one from the Alexandria database"}, "ground_state": {"method": "r²SCAN", "program": "dft", "energy_above_hull_meV_per_atom": 35, "magnetic_order": "none"}, "notes_on_the_results": {"notes": ["Without the coupling, neither edge is a threefold level that lies clear of the other bands, so no split-off energy is given.", "The remaining notes are on the crystal's structure and ground state.", "Learned potentials relaxed some other structures of this formula and put them higher, and DFT didn't calculate them, so one may still be lower."]}, "run_times": {"this_property": ["r²SCAN+SOC single point with band energies (28 atoms, 24 k-points, with a search for the band edges over many further k-points): 24 s on 16 vCPUs (AMD EPYC)."]}}